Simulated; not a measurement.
{"formula": "Ag5OF4", "space_group": "I4/m", "property": "relaxed structure and formation energy", "method": {"name": "r²SCAN", "program": "dft", "known_error": "On oxides and halides in our tests, it missed measured formation enthalpies by 0.07 eV per atom and volumes by 1% on average. Its competing phases and elements may have used any of our builds. Put on one zero, their energies agreed within 0.13 meV per atom in nine of ten, but about one magnetic run in fifty ended in another state."}, "notes": ["A learned potential took the relaxation's first steps, and DFT finished it. No distortion of lower symmetry was looked for, except any that an order of spins or orbitals brings, so the crystal may be unstable against one.", "The hull is built from a list of measured and predicted phases of these elements, in the same method. Most of those were relaxed by a learned potential and then loosely by DFT, which in a few left the potential's cell as it was.", "In our tests the cohesive energies of 22 transition metals missed by 0.4 eV per atom on average, and a compound carries its elements' errors in proportion.", "The states at the Fermi level are averaged over about 0.1 eV.", "A label such as Ag1 counts that element's sites, in the structure's order.", "The formation energy is relative to fcc Ag, O₂ molecules and F₂ molecules.", "Our list of phases has no other structure of this formula, so none was compared.", "Without a U, r²SCAN can turn an insulating oxide or halide with moments into a metal.", "r²SCAN can give a metal moments that are too large, or that the real one lacks, and can choose the wrong order."], "caution": "Some of these results are doubtful; see the notes after them.", "values": {"formation_energy_eV_per_atom": -0.919, "energy_above_hull_meV_per_atom": 41, "cohesive_energy_eV_per_atom": 2.99, "band_gap_eV": 0.0, "states_at_fermi_level_per_eV_per_atom": 0.45, "unenhanced_sommerfeld_coefficient_mJ_per_K2_per_mol_of_atoms": 1.06, "density_g_per_cm3": 7.41, "volume_Å3_per_atom": 14.15, "magnetic_order": "ferromagnetic", "kind_of_order_is_decided_in_this_method": false, "net_moment_μB_per_formula_unit": 1.0, "dimensions_of_bonding": 3, "is_polar": false, "nearest_neighbours_Å": {"Ag–O": 2.24, "Ag–F": 2.28}, "neighbours": {"Ag1": "2 O at 2.41 Å and 4 F at 2.43 Å [AgO₂F₄ octahedron]", "Ag2": "1 O at 2.24 Å, 5 F at 2.28 to 2.69 Å and 2 Ag at 3.16 Å [AgOF₅ octahedron, uneven bonds, angles 77 to 100°]", "O": "6 Ag (4 at 2.24 and 2 at 2.41 Å)", "F": "6 Ag at 2.28 to 2.69 Å"}, "lowest_mixture_of_other_formulas": [{"formula": "Ag5F4", "space_group": "C2/m", "share_of_atoms": 0.9, "formation_energy_eV_per_atom": -1.064, "structure_is_from": "our own calculations"}, {"formula": "O2", "space_group": "C2/m", "share_of_atoms": 0.1, "formation_energy_eV_per_atom": -0.028, "structure_is_from": "the Materials Project"}], "energy_above_that_mixture_meV_per_atom": 41}, "structure": {"cell": {"a": 7.67, "c": 4.811}, "sites": [["Ag", "2a", 0, 0, 0], ["Ag", "8h", 0.2267, 0.3978, 0], ["O", "2b", 0, 0, 0.5], ["F", "8h", 0.0575, 0.6881, 0]], "relaxed_in": "r²SCAN", "before_relaxation": {"source": "a calculated one from the Alexandria database", "space_group": "I4/m", "cell": {"a": 7.836, "c": 4.914}, "sites": [["Ag", "2a", 0, 0, 0], ["Ag", "8h", 0.2276, 0.4039, 0], ["O", "2b", 0, 0, 0.5], ["F", "8h", 0.0506, 0.6907, 0]]}}, "notes_on_the_results": {"notes": ["In a separate calculation of its elastic constants at 0 K, a strain lowered the structure's energy, so it came out mechanically unstable. These values are for it undistorted.", "Through its 2 O and 4 F, Ag1 shares edges with 12 Ag, and corners with 6 Ag (Ag–O/F–Ag 160 to 180°). Through its 1 O and 5 F, Ag2 shares edges with 12 Ag, and corners with 6 Ag (Ag–O/F–Ag 159 to 180°).", "The relaxed crystal is itself among the listed phases, one from Alexandria.", "The magnetic order is undecided, since the lowest states are too close to rank with confidence."]}, "run_times": {"relaxation_and_ground_state": ["The learned potential PET-MAD, first guess at the structure, which DFT may not use (10 atoms): 11 s on 4 vCPUs (Intel Xeon).", "r²SCAN single point, 11 runs: from 4 s (10 atoms, 180 k-points, light settings) to 2.5 min (20 atoms, 320 k-points, spin-polarised) on 4 vCPUs, summing to 5.8 min.", "r²SCAN single point (20 atoms, 90 k-points, spin-polarised, light settings): 7 s on 16 vCPUs (Intel Xeon 6975P-C).", "r²SCAN single point (20 atoms, 128 k-points, spin-polarised, light settings): 4 s on one H100 GPU.", "r²SCAN relaxation (10 atoms, 256 k-points, spin-polarised, 6 steps): 31 s on 4 vCPUs (Intel Xeon Platinum 8488C).", "r²SCAN single point, 3 runs (spin-polarised, light settings): from 21 s (10 atoms, 180 k-points) to 7.3 min (40 atoms, 64 k-points) on 4 vCPUs, summing to 9.9 min.", "r²SCAN single point with band energies (10 atoms, 640 k-points, bands at 201 k-points, spin-polarised): 66 s on 4 vCPUs (Intel Xeon 6975P-C).", "Together these used 72 vCPU-minutes and 4 s of an H100."]}}